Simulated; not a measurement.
{"formula": "Li3SbS4", "space_group": "I-42m", "property": "Mössbauer parameters", "of": {"nucleus": "121Sb"}, "method": {"name": "r²SCAN", "program": "dft", "known_error": "In our tests its isomer shifts missed 16 measured ones by 0.5 mm/s on average, and its quadrupole couplings missed 83 measured ones of various elements, three of them Sb's, by 10% in the median."}, "notes": ["The parameters are for atoms at rest. Velocities are for the γ ray of 37.13 keV. The coupling is eQVzz, for the ground level's tabulated quadrupole moment Q of −543 mb (Stone, IAEA, INDC(NDS)-0833, 2021).", "The isomer shift is against InSb, from the density at the nucleus by a straight line that is fitted to the measured shifts of 16 sites. In our tests that line put InSb itself at +0.47 mm/s, and not at zero. How well it ranks similar crystals hasn't been tested.", "Spin–orbit coupling is left out, which can move the gradients at and beside Sb. In our tests it moved some heavy elements' by next to nothing, and Bi's in Bi₂Se₃ by over half.", "The remaining notes are on the crystal's structure and ground state.", "The gap in r²SCAN is typically 20 to 30% too narrow, by our tests."], "structure": {"cell": {"a": 5.653, "c": 10.911}, "sites": [["Li", "2a", 0, 0, 0], ["Li", "4d", 0, 0.5, 0.25], ["Sb", "2b", 0, 0, 0.5], ["S", "8i", 0.2389, 0.2389, 0.3746]], "relaxed_in": "r²SCAN", "starting_structure": "a calculated one from the Materials Project"}, "values": {"sites": {"Sb": {"isomer_shift_mm_per_s": 2.7, "quadrupole_coupling_mm_per_s": -0.08, "Vzz_1e21_V_per_m2": 0.187, "asymmetry": 0, "Vzz_axis": "along c"}}}, "ground_state": {"method": "r²SCAN", "program": "dft", "energy_above_hull_meV_per_atom": 0, "magnetic_order": "none"}, "notes_on_the_results": {"notes": ["By Löwdin's projections, Sb's valence shell holds 1.33 s and 2.44 p electrons, of which the p orbital along the axis of Vzz holds 0.81 electrons, and the two across it 0.81 each on average. These counts move charge from anions to cations, so they compare only between sites with like neighbours, and to about 0.03 electron. In our tests an imbalance of under 0.2 electron followed the gradient poorly. In a few test crystals an s electron was worth about −19 mm/s of shift, and a p electron +1."]}, "run_times": {"this_property": ["r²SCAN single point with electric field gradients (8 atoms, 245 k-points): 4 s on 4 vCPUs (AMD EPYC).", "r²SCAN single point (8 atoms, 245 k-points): 5 s on 4 vCPUs (AMD EPYC).", "Together these used 36 vCPU-seconds."]}}